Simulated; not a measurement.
{"title": "Dissociative adsorption, on bare Pd(111): H₂O dissociates at a bond to H", "sort": "dissociative adsorption", "process": "Steps of this sort occur in chemical vapour and atomic layer deposition. These molecules and this surface are one of many combinations that were calculated for comparison, and need not be a working process.", "equation": "H₂O → OH* + H*", "notation": "A star marks what is bound to the surface.", "surface": "bare Pd(111)", "molecules": ["H₂O, water"], "series": [{"series": "on several surfaces: H₂O dissociates at a bond to H", "what_changes": "the surface", "here": "bare Pd(111)"}, {"series": "on bare Pd(111): HY dissociates at a bond to H", "what_changes": "the molecule HY", "here": "H₂O"}], "method": {"slab": "The slab was cut from the bulk crystal, with 4 atomic layers. The lowest 2 are held at the bulk's places. The cell has r²SCAN+rVV10's own lattice constants. For this record DFT relaxed all but the 32 held atoms of the slab's 64 (Pd₆₄), in a periodic cell of 11.00 by 11.00 Å at 120° (1.05 nm²) that is 22.5 Å high.", "dft": "Plane-wave PAW DFT in our DFT code, with a cutoff of 540 eV (around which the plane waves fade out), a 3×3 mesh of k-points shifted from Γ by 0.5 and 0.5 of a step, Gaussian smearing of 0.2 eV and a dipole correction. Each gas is one molecule in a box, at the same cutoff. Structures were converged on r²SCAN+rVV10's own forces, to 0.03 eV/Å unless a doubt says otherwise, by our optimiser, in which a learned potential only chooses the next point. Each energy is then a single point with a search for lower electronic states, magnetic ones included. That search keeps the metal's magnetic order.", "search": "Paths were searched with the potential PET-MAD (PET-MAD-S 1.6, learned from r²SCAN without spin), with D3(BJ) added. From 2 choices of reacting atoms it relaxed 201 poses with the bonds half made, tried to climb from 13 of them to saddles, and drove the bonds from 20 other starts, and found 31 paths, repeats included. The choices were of these sorts: over one Pd atom; with the molecule's H brought to a Pd atom bonded to nine Pd, and its O to a Pd atom bonded to nine Pd. A second learned potential made 133 further searches for saddles and relaxed 200 poses of the adsorbed gas. 5 of the lowest paths were then tried in DFT. The record gives one that runs downhill from the gas if there is one, and otherwise the lowest, preferring those without side reactions. Each saddle has a negative curvature in DFT, and was followed down on both sides. A lower path, or another reaction altogether, may exist. Any barrier between the gas and the path's start wasn't searched for in DFT.", "zero_point_terms": "They are harmonic, from the vibrations of 4 atoms at and around the reacting bonds, with all the others held. Each is for r²SCAN+rVV10's own states, and needn't suit a method whose value is between others."}, "known_errors": ["This sort of step missed our check against measurements. Against 10 barriers from the gas to the dissociation of H₂, CH₄ and NH₃ on elemental metals, derived from experiments, r²SCAN+rVV10 was off by 0.34 eV on average (55% of their mean size), and too low in 9. Of 24 differences over 0.3 eV between those cases, r²SCAN+rVV10 had the right sign in 24, and was off by 0.26 eV (35%) on average. Most of the references are for a rigid face, where ours relaxes. That of H₂ on Ru is on the way in from the gas, where ours is a later saddle. No precursor was checked.", "In 97 random steps of this kind, searched with one potential, a second search with twice the tries found a path more than 0.1 eV lower, or one with no barrier, in 16, where barriers averaged 0.9 eV. Three slower ones hadn't ended, and neither search can find a mechanism that wasn't among its routes.", "On our structures, mostly of non-metals, VASP's single points repeated 133 of r²SCAN+rVV10's barriers to 0.008 eV on average (1% of their mean size), and 159 reaction energies to 0.012 eV (1%). A finer k-mesh moved such values by under 0.01 eV on average (under 1%), and by 0.17 eV at most.", "Energies are electronic ones, extrapolated to no smearing, with no zero-point, thermal or entropy terms and no spin–orbit coupling. They hold for this slab and coverage, and the slab's size wasn't varied for this case."], "doubts": ["Some of these results are doubtful; see the notes after them."], "reacting_bonds": {"site_and_mechanism": "over one Pd atom", "bonds_to_break": ["H66–O65"], "pairs_that_the_search_drew_together": ["H66–Pd53", "O65–Pd53"]}, "outcome": "One saddle was found on the path.", "values": [{"quantity": "barrier", "definition": "The energy of the saddle less that of the path's start.", "eV": {"r²SCAN+rVV10": 1.19, "rev-vdW-DF2": 1.08, "RPBE": 1.21}, "agreement": "The slab's 2 methods with dispersion span 0.11 eV, or 9% of r²SCAN+rVV10's value.", "zero_point_term_to_add_eV": {"r²SCAN+rVV10": -0.21}}, {"quantity": "saddle's energy from the gas", "definition": "The energy of the saddle less that of the reactants apart. It's negative where the saddle lies below the gas's level.", "eV": {"r²SCAN+rVV10": 0.67, "rev-vdW-DF2": 0.69, "RPBE": 1.22}, "zero_point_term_to_add_eV": {"r²SCAN+rVV10": -0.14}}, {"quantity": "reverse barrier", "definition": "The energy of the saddle less that of the path's end.", "eV": {"r²SCAN+rVV10": 0.81, "rev-vdW-DF2": 0.68, "RPBE": 0.57}, "agreement": "The slab's 2 methods with dispersion span 0.13 eV, or 16% of r²SCAN+rVV10's value.", "zero_point_term_to_add_eV": {"r²SCAN+rVV10": -0.08}}, {"quantity": "adsorption energy", "definition": "The energy of the path's start less that of the reactants apart. It's negative where the gas binds, before it reacts. Only places near the reacting sites were searched.", "eV": {"r²SCAN+rVV10": -0.53, "rev-vdW-DF2": -0.39, "RPBE": 0.01}, "zero_point_term_to_add_eV": {"r²SCAN+rVV10": 0.07}}, {"quantity": "reaction energy", "definition": "The energy of the path's end less that of the reactants apart. It's negative where the step releases energy. The product is the minimum in which this path ends, and may not be the lowest.", "eV": {"r²SCAN+rVV10": -0.15, "rev-vdW-DF2": 0.02, "RPBE": 0.64}, "zero_point_term_to_add_eV": {"r²SCAN+rVV10": -0.06}}, {"quantity": "reaction energy to the lowest product found", "definition": "The same equation's energy, to the lowest product of a separate search over sites and conformers, which a learned potential proposed and DFT relaxed. No path to that product was calculated. This case's series take this value. Its route or site, before it relaxed: with the molecule's H brought to a Pd atom bonded to nine Pd, and its O to a Pd atom bonded to nine Pd. In it O65 is bonded to H67, Pd52, Pd63 and Pd64; H66 is bonded to Pd57, Pd56 and Pd53. It's the lower of the two in r²SCAN+rVV10, but in RPBE the product of the plain reaction energy lies lower.", "eV": {"r²SCAN+rVV10": -0.29, "rev-vdW-DF2": -0.04, "RPBE": 0.7}}], "rate_constants": {"about": "log₁₀ of rates in s⁻¹ over one saddle at one site, by harmonic transition-state theory. Each takes its method's energies, and r²SCAN+rVV10's quantum vibrations of the atoms that the zero-point terms cover, with those under 50 cm⁻¹ raised to that. The spread is that of the methods with dispersion. It isn't the whole error, since tunnelling, other paths, anharmonic motion and the other atoms' entropy are left out. None is given where a barrier is too low for the theory, or from a molecule that the method binds by under 3kT. They haven't been checked against measurements, and aren't rates of growth or etching.", "tables": [{"of": "From the gas over the saddle. It's for a free site and an ideal gas at 1 Torr, and holds while adsorbed molecules mostly desorb again. None is given where they would mostly fill the site.", "rates": [{"celsius": 100, "log10_per_second": {"r²SCAN+rVV10": -4.5, "rev-vdW-DF2": -4.9, "RPBE": -11.9}, "spread_in_decades": 0.4}, {"celsius": 200, "log10_per_second": {"r²SCAN+rVV10": -3.0, "rev-vdW-DF2": -3.3, "RPBE": -8.8}, "spread_in_decades": 0.3}, {"celsius": 300, "log10_per_second": {"r²SCAN+rVV10": -2.0, "rev-vdW-DF2": -2.2, "RPBE": -6.8}, "spread_in_decades": 0.2}, {"celsius": 400, "log10_per_second": {"r²SCAN+rVV10": -1.2, "rev-vdW-DF2": -1.4, "RPBE": -5.3}, "spread_in_decades": 0.2}]}, {"of": "From the path's start over the saddle. The molecule can desorb instead, so this doesn't rank gases by how readily they react.", "rates": [{"celsius": 100, "log10_per_second": {"r²SCAN+rVV10": -1.7, "rev-vdW-DF2": -0.2, "RPBE": null}, "spread_in_decades": 1.5}, {"celsius": 200, "log10_per_second": {"r²SCAN+rVV10": 1.1, "rev-vdW-DF2": 2.3, "RPBE": null}, "spread_in_decades": 1.2}, {"celsius": 300, "log10_per_second": {"r²SCAN+rVV10": 3.0, "rev-vdW-DF2": 3.9, "RPBE": null}, "spread_in_decades": 0.9}, {"celsius": 400, "log10_per_second": {"r²SCAN+rVV10": 4.3, "rev-vdW-DF2": 5.1, "RPBE": null}, "spread_in_decades": 0.8}]}, {"of": "Backwards from the path's end over the saddle.", "rates": [{"celsius": 100, "log10_per_second": {"r²SCAN+rVV10": 3.1, "rev-vdW-DF2": 4.9, "RPBE": 6.3}, "spread_in_decades": 1.8}, {"celsius": 200, "log10_per_second": {"r²SCAN+rVV10": 5.3, "rev-vdW-DF2": 6.7, "RPBE": 7.8}, "spread_in_decades": 1.4}, {"celsius": 300, "log10_per_second": {"r²SCAN+rVV10": 6.7, "rev-vdW-DF2": 7.9, "RPBE": 8.8}, "spread_in_decades": 1.2}, {"celsius": 400, "log10_per_second": {"r²SCAN+rVV10": 7.8, "rev-vdW-DF2": 8.8, "RPBE": 9.6}, "spread_in_decades": 1.0}]}]}, "notes": ["In rev-vdW-DF2 the atoms' moments differ much from r²SCAN+rVV10's in the surface before the step, the path's start, the saddle and the path's end.", "In RPBE the atoms' moments differ much from r²SCAN+rVV10's in the surface before the step, the path's start, the saddle and the path's end."], "states": {"about": "All of these are r²SCAN+rVV10's, unless a key names another method. An atom's number is its place in the cell, and a bonded neighbour is any atom within about 1.3 times the sum of the covalent radii, which at a saddle can be a mere contact. Energies count from the surface before the step, with any arriving gas far away. An imaginary wavenumber is from DFT's curvature along a direction that the optimiser's model gave, so its size is a lower limit. Stiff vibrations are the harmonic ones above 1300 cm⁻¹, of the atoms around the reacting bonds alone. Atoms' moments are Hirshfeld's. Where a molecule has no bound empty level, its LUMO is a state of its box. A d band's centre is taken from 10 eV below the Fermi level to 5 eV above. The dipole is the whole cell's, and is positive where its positive end is on top.", "in_order": [{"state": "the surface before the step", "is": "a minimum", "bonded_neighbours_Å": {"Pd53": "9 Pd at 2.75 to 2.76"}, "bader_charges_e": {"Pd53": -0.04}, "moments_muB": {"cell": 25.02, "Pd53": 0.33}, "work_function_eV": 5.27, "d_band_centres_from_the_fermi_level_eV": {"Pd53": -1.94}, "cell's_moment_by_method_muB": {"r²SCAN+rVV10": 25.0, "rev-vdW-DF2": 0.0, "RPBE": 0.0}, "dipole_e_Å": 0.0}, {"state": "the arriving gas", "is": "a molecule of H₂O", "lengths_Å": {"H66–O65": 0.96}, "stiff_vibrations_per_cm": [1642, 3811, 3913], "bonded_neighbours_Å": {"O65": "H66 0.96, H67 0.96", "H66": "O65 0.96"}, "bader_charges_e": {"O65": -1.13, "H66": 0.57}, "homo_lumo_gap_eV": {"r²SCAN+rVV10": 7.22}}, {"state": "the path's start", "is": "a minimum", "energy_eV": -0.53, "lengths_Å": {"H66–O65": 0.97, "H66–Pd53": 2.67, "O65–Pd53": 2.33}, "stiff_vibrations_per_cm": [1605, 3694, 3792], "bonded_neighbours_Å": {"Pd53": "O65 2.33, 9 Pd at 2.76 to 2.79", "O65": "H67 0.97, H66 0.97, Pd53 2.33", "H66": "O65 0.97"}, "bader_charges_e": {"Pd53": 0.1, "O65": -1.13, "H66": 0.59, "sum over the atoms from the gas": 0.06}, "moments_muB": {"cell": 25.07, "Pd53": 0.4, "O65": 0.02, "H66": 0.0}, "work_function_eV": 4.86, "dipole_e_Å": 0.24}, {"state": "the saddle", "is": "a saddle", "energy_eV": 0.67, "lengths_Å": {"H66–O65": 1.63, "H66–Pd53": 2.21, "O65–Pd53": 2.05}, "imaginary_wavenumber_per_cm": 707, "stiff_vibrations_per_cm": [3720], "bonded_neighbours_Å": {"Pd53": "O65 2.05, 9 Pd at 2.72 to 2.83", "O65": "H67 0.97, Pd53 2.05", "H66": "Pd49 1.77, Pd52 1.80"}, "bader_charges_e": {"Pd53": 0.23, "O65": -0.96, "H66": 0.11, "sum over the atoms from the gas": -0.3}, "moments_muB": {"cell": 24.16, "Pd53": 0.23, "O65": 0.02, "H66": -0.01}, "work_function_eV": 5.35, "dipole_e_Å": -0.05, "other_bonds_since_the_reactants": "Pd49–H66 and Pd52–H66 formed"}, {"state": "the path's end", "is": "a minimum", "energy_eV": -0.15, "lengths_Å": {"H66–O65": 3.13, "H66–Pd53": 1.82, "O65–Pd53": 2.14}, "stiff_vibrations_per_cm": [3718], "bonded_neighbours_Å": {"Pd53": "H66 1.82, O65 2.14, 9 Pd at 2.76 to 2.86", "O65": "H67 0.97, Pd58 2.09, Pd53 2.14", "H66": "Pd52 1.78, Pd49 1.79, Pd53 1.82"}, "bader_charges_e": {"Pd53": 0.22, "O65": -1.0, "H66": -0.1, "sum over the atoms from the gas": -0.54}, "moments_muB": {"cell": 24.33, "Pd53": 0.28, "O65": 0.11, "H66": 0.0}, "work_function_eV": 5.24, "dipole_e_Å": 0.02, "other_bonds_since_the_reactants": "Pd49–H66, Pd52–H66 and Pd58–O65 formed"}]}, "structures": {"about": "Positions in Å of the reacting groups and the atoms that hold them, with the vacuum along +z. The slab is periodic in its plane, so two bonded atoms may be printed a cell apart. The minima and saddles are r²SCAN+rVV10's.", "the path's start": "Pd49 -0.01 6.35 12.72; Pd52 1.37 3.96 12.72; Pd53 2.76 6.35 12.77; Pd58 4.14 8.75 12.72; O65 2.59 6.37 15.10; H66 1.78 5.86 15.20; H67 2.33 7.29 15.25", "the saddle": "Pd49 0.00 6.34 12.77; Pd52 1.37 3.96 12.76; Pd53 2.81 6.38 12.79; Pd58 4.16 8.76 12.73; O65 2.31 5.98 14.73; H66 1.11 5.41 13.79; H67 1.90 6.79 15.08", "the path's end": "Pd49 -0.02 6.35 12.75; Pd52 1.38 3.92 12.76; Pd53 2.81 6.33 12.83; Pd58 4.19 8.74 12.77; O65 3.51 7.62 14.39; H66 1.34 5.52 13.55; H67 2.77 8.05 14.85"}, "notes_on_the_results": {"doubts": ["r²SCAN+rVV10 makes this slab magnetic, which is probably an artefact of the functional, and an adsorbate that quenches its moments pays for that."]}, "run_times": ["search for the step's paths with the learned potential PET-MAD and D3(BJ) (67 atoms): 2,641 s on 16 vCPUs (AMD EPYC).", "first guesses at the step's saddles with the learned potential PET-MAD and D3(BJ) (67 atoms): 201 s on 16 vCPUs (Intel Xeon).", "searches for saddles and their ends with a learned potential, and not DFT, 3 runs (67 atoms): 5 to 124 s each on one shared H100.", "turning groups about their bonds, with no energies: 2 s on 4 vCPUs (Intel Xeon).", "relaxations with a learned potential, and not DFT, 2 runs (67 atoms): 20 to 30 s each on one shared H100.", "checks of the proposed structures with the learned potential PET-MAD and D3(BJ), 2 runs (67 atoms): 14 to 55 s each on 8 vCPUs (AMD EPYC, Intel Xeon).", "r²SCAN+rVV10 relaxation in our DFT code, with the learned potential PET-MAD choosing the steps, 7 runs (64 to 67 atoms): 377 to 849 s each on 16 vCPUs (AMD EPYC, Intel Xeon).", "r²SCAN+rVV10 single point in our DFT code, with a search for lower electronic states, 10 runs (64 to 67 atoms): 321 to 1,181 s each on 16 vCPUs (AMD EPYC, AMD EPYC 9755, Intel Xeon, Intel Xeon 6975P-C).", "r²SCAN+rVV10 relaxation of a molecule in our DFT code, with the learned potential PET-MAD choosing the steps (3 atoms): 12 s on 8 vCPUs (AMD EPYC).", "r²SCAN+rVV10 single point of a molecule in our DFT code, with a search for lower electronic states (3 atoms): 15 s on 8 vCPUs (AMD EPYC).", "r²SCAN+rVV10 search for saddles and their ends in our DFT code, with the learned potential PET-MAD choosing the steps (67 atoms): 5,934 s on 16 vCPUs (Intel Xeon).", "search for the lowest product with the learned potential PET-MAD and D3(BJ) (67 atoms): 243 s on 16 vCPUs (AMD EPYC).", "rev-vdW-DF2 single point in our DFT code, with a search for lower electronic states, 2 runs (64 to 67 atoms): 233 to 374 s each on 16 vCPUs (AMD EPYC, Intel Xeon).", "RPBE single point in our DFT code, with a search for lower electronic states, 2 runs (64 to 67 atoms): 494 to 647 s each on 16 vCPUs (Intel Xeon).", "rev-vdW-DF2 single point of a molecule in our DFT code, with a search for lower electronic states (3 atoms): 11 s on 8 vCPUs (AMD EPYC).", "RPBE single point of a molecule in our DFT code, with a search for lower electronic states (3 atoms): 6 s on 8 vCPUs (AMD EPYC).", "rev-vdW-DF2 single points on 3 structures in our DFT code, with a search for lower electronic states (67 atoms): 880 s on 16 vCPUs (Intel Xeon).", "RPBE single points on 3 structures in our DFT code, with a search for lower electronic states (67 atoms): 757 s on 16 vCPUs (AMD EPYC).", "r²SCAN+rVV10 force constants by finite differences in our DFT code, 4 runs (64 to 67 atoms): 925 to 4,436 s each on 16 vCPUs (AMD EPYC, AMD EPYC 9755, Intel Xeon).", "r²SCAN+rVV10 force constants by finite differences in our DFT code (3 atoms): 35 s on 8 vCPUs (AMD EPYC)."]}